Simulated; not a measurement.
{"formula": "La5In2Bi", "space_group": "I4/mcm", "property": "magnetic ground state among collinear orders", "method": {"name": "r²SCAN", "program": "dft", "known_error": "On metals with no moment on V to Ni or in an f shell in our tests, it told rightly whether a magnet has a net moment or is an antiferromagnet in 4 of 7, gave moments to 7 of 18 that have no magnetic order, and made weak magnets' moments several times too large. Its competing phases and elements may have used any of our builds. Put on one zero, their energies agreed within 0.13 meV per atom in nine of ten, but about one magnetic run in fifty ended in another state."}, "notes": ["The moments are spins alone, and a site's is that within a sphere whose radius is about 0.4 of its atom's shortest bond.", "A label such as La1 counts that element's sites, in the structure's order.", "The values with spin–orbit coupling rest on a further run, with no atom moved and the spins started along c. All the others leave it out.", "The polarisation is averaged over about 0.1 eV.", "r²SCAN can give a metal moments that are too large, or that the real one lacks, and can choose the wrong order."], "caution": "Some of these results are doubtful; see the notes after them.", "structure": {"cell": {"a": 8.841, "c": 13.768}, "sites": [["La", "4c", 0, 0, 0], ["La", "16l", 0.1652, 0.6652, 0.1512], ["In", "8h", 0.3706, 0.8706, 0], ["Bi", "4a", 0, 0, 0.25]], "relaxed_in": "r²SCAN", "starting_structure": "a calculated one from the Alexandria database"}, "values": {"magnetic_order": "ferromagnetic", "kind_of_order_is_decided_in_this_method": false, "net_moment_μB_per_formula_unit": 0.12, "magnetisation_T": 0.005, "site_moments_μB": {"La1": 0.25}, "spin_polarisation_at_fermi_level_percent": 7, "with_spin_orbit": {"sizes_of_spin_moments_μB": {"La": {"from": 0.03, "to": 0.24}}, "net_spin_moment_μB_per_formula_unit": 0.12}, "without_it_on_the_same_k_points": {"sizes_of_spin_moments_μB": {"La": {"from": 0.03, "to": 0.24}}, "net_spin_moment_μB_per_formula_unit": 0.1}, "list_of_orders": [{"order": "parallel spins", "energy_meV_per_magnetic_atom": 0}, {"order": "spins opposed in 1/4 of the La1–La1 pairs at 6.25 Å", "energy_meV_per_magnetic_atom": 34}, {"order": "spins opposed in half of the La1–La1 pairs at 6.25 Å", "energy_meV_per_magnetic_atom": 38}, {"order": "no moments", "energy_meV_per_magnetic_atom": 64}]}, "ground_state": {"method": "r²SCAN", "program": "dft", "energy_above_hull_meV_per_atom": 22}, "notes_on_the_results": {"notes": ["By their coarse meshes of k-points, the list's energies can be several meV off.", "The magnetic order is undecided, since the lowest states are too close to rank with confidence. One of them has a net moment of 0.5 μB per formula unit, and the values are for another.", "This is the lowest state found from nine collinear starts. The list's distances and energies, per magnetic atom, are from rougher runs with fewer k-points, on the structure relaxed from parallel spins. With the two compared states relaxed and with the full k-points, the best other state lies 3.4 meV per magnetic atom higher. The best other state turns over less often than the simplest orders do, as with two layers up and two down, or unevenly, as with one spin in four. Against parallel spins, the lowest of the simplest lies at +29 meV per magnetic atom with the full k-points. The atoms that count as magnetic here are 1/5 of the La."]}}